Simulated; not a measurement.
{"material": "NiGa on diamond(001)", "family": "contacts to diamond", "design": {"semiconductor": "diamond", "face": "(001)", "contact": "NiGa", "termination": null}, "name": "NiGa on diamond(001)", "semiconductor": "diamond", "semiconductor_face": "(001)", "contact": "NiGa", "contact_structure": "CsCl type", "contact_space_group": "Pm-3m", "spin": "none, so any magnetic order is left out", "terminating_element": null, "segregated_element": null, "method": "Periodic cells of alternating semiconductor and contact, each with two interfaces and its own orientation of the contact, which takes the strain. The learned potential PET-MAD chose each cell's endings and arrangement. Our DFT code then relaxed all but the semiconductor's middle in r²SCAN (PAW, 480 eV). A barrier joins r²SCAN's Fermi level to the bulk's HSE06 band edges through the electrostatic potential in that middle, with spin–orbit coupling in the valence edge. It and the interface energy are means of the cell's two interfaces. The interface energy is against the bulk semiconductor and the strained contact, whose strain energy is the learned potential's, at the chemical potentials given, which are in the middle of any range that is left free, and against the pure element for any added atoms. That with no reservoir has each cell at the potentials that favour it least, of those that the two crystals allow. A relaxation has settled once its forces are under 0.12 eV/Å and the next step promises under 0.03 eV, or once they are under 0.35 eV/Å and two steps have gained under 0.03 eV.", "check_against_measurements": {"summary": "This method failed its comparison with measurements on such contacts. Against published hole barriers of 38 contacts on bare or terminated diamond, it was 0.62 eV off (root mean square), and 0.31 eV too high on average. The difference between two contacts or terminations was 0.66 eV off, which ties with the 0.67 eV of predicting none. Compounds and interface energies are unchecked. That comparison came before terminated faces were made to keep their order, and a rerun of most of those cases was no better. The calculated gap is 5.30 eV, against a measured 5.47 (as quoted by Baumann and Nemanich, Journal of Applied Physics 83, 2072, 1998). So these values are this method's, and aren't known to be a real contact's.", "properties": {}}, "notes": ["with one cell, the barrier is that of the arrangement found, and another search could give a different one", "every interface is clean and at 0 K; the search lets the outer 3 to 4 Å of each crystal mix, which for a reactive metal can take up most or all of the contact, as that may be only 11 Å thick", "the search is short and can miss the lowest arrangement, and the barriers have no image lowering or band bending", "the k-mesh is shifted to leave out the zone's centre, so states at a band's very edge aren't sampled; a negative barrier means that the Fermi level lies in the band, and its size is rough", "VASP supplied the band edges' small steps from the k-mesh to the true extrema, and the spin–orbit shift"], "caution": "Some of these results are doubtful; see the notes after them.", "electron_barrier_eV": 4.74, "hole_barrier_eV": 0.56, "hse06_band_gap_eV": 5.3, "interface_energy_J_per_m2": 4.29, "interface_energy_with_no_reservoir_J_per_m2": 4.65, "values_are": "means over the cells", "cells_without_a_result": 0, "barrier_standard_error_eV": 0.14, "barrier_standard_error_is": "from the 0.14 eV by which such a contact's cells usually scatter", "chemical_potentials_against_the_elements_eV": {"C": 0.0, "Ni": -0.36, "Ga": -0.36}, "cells": [{"contact_face": "(100)", "contact_strains_percent": [-2.2, -2.2], "area_angstrom2": 31.7, "formula": "C100Ga20Ni16", "electron_barrier_eV": 4.74, "hole_barrier_eV": 0.56, "interface_energy_J_per_m2": 4.29, "k_mesh": [6, 6, 1], "largest_force_eV_per_angstrom": 0.326, "relaxation_settled": true, "thickest_mixed_layer_angstrom": 0.0, "contact_atoms": 36, "contact_atoms_over_3.6_angstrom_from_the_semiconductors": 24, "structure_from_the_learned_potential": {"lattice_angstrom": [[2.518, 5.035, 0.0], [-5.035, 2.518, 0.0], [0.004, 1.246, 32.591]], "species": ["Ga", "Ga", "Ga", "Ga", "Ni", "Ni", "Ni", "Ni", "Ga", "Ga", "Ga", "Ga", "C", "C", "C", "C", "C", "C", "C", "C", "C", "C", "C", "C", "C", "C", "C", "C", "C", "C", "C", "C", "C", "C", "C", "C", "C", "C", "C", "C", "C", "C", "C", "C", "C", "C", "C", "C", "C", "C", "C", "C", "C", "C", "C", "C", "C", "C", "C", "C", "C", "C", "C", "C", "C", "C", "C", "C", "C", "C", "C", "C", "C", "C", "C", "C", "C", "C", "C", "C", "C", "C", "C", "C", "C", "C", "C", "C", "C", "C", "C", "C", "C", "C", "C", "C", "C", "C", "C", "C", "C", "C", "C", "C", "C", "C", "C", "C", "C", "C", "C", "C", "Ga", "Ga", "Ga", "Ga", "Ni", "Ni", "Ni", "Ni", "Ga", "Ga", "Ga", "Ga", "Ni", "Ni", "Ni", "Ni", "Ga", "Ga", "Ga", "Ga", "Ni", "Ni", "Ni", "Ni"], "cartesian_positions_angstrom": [[-3.176, 5.062, -12.877], [-4.388, 2.493, -12.877], [-0.594, 3.762, -12.87], [-1.935, 1.276, -12.87], [-2.469, 3.24, -11.445], [-0.061, 1.799, -11.449], [-1.278, 5.599, -11.407], [1.267, 4.475, -11.404], [-4.039, 2.404, -9.933], [-3.529, 5.149, -9.938], [-1.182, 4.061, -9.472], [-1.348, 0.986, -9.474], [-1.259, 2.526, -8.102], [-3.798, 2.033, -7.954], [1.266, 3.011, -7.962], [1.239, 4.636, -7.89], [-1.256, 5.442, -7.88], [-2.502, 2.471, -7.209], [-0.016, 2.56, -7.205], [-2.537, 5.136, -7.106], [-2.524, 7.452, -7.107], [-0.007, 5.036, -7.081], [-2.538, 3.786, -6.302], [0.026, 1.246, -6.299], [-0.071, 3.779, -6.206], [-2.45, 1.255, -6.203], [-2.525, 6.293, -6.124], [-3.774, 3.776, -5.39], [-1.289, 3.773, -5.339], [-1.226, 1.262, -5.343], [-1.243, 6.295, -5.308], [1.231, 3.772, -5.304], [-3.762, 2.528, -4.455], [1.247, 2.505, -4.455], [-1.259, 2.515, -4.449], [1.262, 5.036, -4.44], [-1.263, 5.036, -4.436], [0.0, 5.036, -3.561], [-2.518, 2.518, -3.561], [-2.518, 5.036, -3.561], [0.0, 0.0, -3.561], [0.0, 2.518, -3.561], [0.0, 6.294, -2.67], [-2.518, 3.777, -2.67], [-2.518, 6.294, -2.67], [0.0, 1.259, -2.67], [0.0, 3.777, -2.67], [1.259, 3.777, -1.78], [-1.259, 1.259, -1.78], [-1.259, 3.777, -1.78], [-1.259, 6.294, -1.78], [-3.777, 3.777, -1.78], [1.259, 5.036, -0.89], [-1.259, 2.518, -0.89], [-1.259, 5.036, -0.89], [-3.777, 2.518, -0.89], [1.259, 2.518, -0.89], [-2.518, 5.036, 0.0], [0.0, 0.0, 0.0], [0.0, 2.518, 0.0], [0.0, 5.036, 0.0], [-2.518, 2.518, 0.0], [-2.518, 6.294, 0.89], [0.0, 1.259, 0.89], [0.0, 3.777, 0.89], [-2.518, 1.259, 0.89], [-2.518, 3.777, 0.89], [-1.259, 3.777, 1.78], [-1.259, 6.294, 1.78], [-3.777, 3.777, 1.78], [1.259, 3.777, 1.78], [-1.259, 1.259, 1.78], [-1.259, 5.036, 2.67], [-3.777, 2.518, 2.67], [1.259, 2.518, 2.67], [1.259, 5.036, 2.67], [-1.259, 2.518, 2.67], [0.0, 2.518, 3.561], [0.0, 5.036, 3.561], [-2.518, 2.518, 3.561], [-2.518, 5.036, 3.561], [0.0, 0.0, 3.561], [-2.524, 1.256, 4.439], [-0.0, 1.259, 4.446], [-0.003, 3.779, 4.448], [-2.516, 3.78, 4.454], [-2.525, 6.291, 4.444], [-1.265, 6.288, 5.328], [-1.262, 1.258, 5.325], [1.249, 3.763, 5.343], [-1.256, 3.775, 5.347], [-3.774, 3.779, 5.339], [-3.758, 2.516, 6.193], [1.226, 5.03, 6.194], [-1.295, 5.033, 6.237], [-1.233, 2.515, 6.237], [1.251, 2.51, 6.272], [-0.006, 0.003, 7.012], [-2.46, 2.511, 7.091], [-0.072, 5.03, 7.089], [0.022, 2.504, 7.191], [-2.552, 5.034, 7.186], [-2.524, 1.251, 7.957], [-2.534, 6.391, 7.992], [0.001, 1.156, 8.002], [-0.023, 3.821, 8.097], [-2.507, 3.723, 8.098], [-1.249, 6.687, 8.771], [-1.281, 0.857, 8.776], [-3.794, 3.276, 8.846], [1.263, 4.265, 8.849], [-1.264, 3.765, 8.996], [-1.182, 5.304, 10.359], [-1.353, 2.232, 10.365], [-4.042, 3.653, 10.824], [1.51, 3.876, 10.825], [-1.276, 6.844, 12.293], [-1.253, 0.681, 12.295], [-2.466, 4.482, 12.334], [-0.062, 3.042, 12.336], [-0.592, 5.005, 13.759], [-1.933, 2.519, 13.76], [1.862, 3.788, 13.764], [-4.386, 3.736, 13.764], [-0.006, 3.117, 15.236], [-2.517, 4.409, 15.237], [1.26, 5.665, 15.25], [-1.266, 6.897, 15.25], [-0.626, 5.012, 16.739], [-3.159, 6.284, 16.739], [-1.895, 2.515, 16.739], [-4.399, 3.762, 16.739], [-0.006, 3.119, 18.243], [-2.516, 4.41, 18.242], [1.26, 5.667, 18.23], [-1.264, 6.898, 18.23]]}, "structure_relaxed_in_r2scan": {"lattice_angstrom": [[2.518, 5.035, 0.0], [-5.035, 2.518, 0.0], [-0.013, 1.242, 32.533]], "species": ["Ga", "Ga", "Ga", "Ga", "Ni", "Ni", "Ni", "Ni", "Ga", "Ga", "Ga", "Ga", "C", "C", "C", "C", "C", "C", "C", "C", "C", "C", "C", "C", "C", "C", "C", "C", "C", "C", "C", "C", "C", "C", "C", "C", "C", "C", "C", "C", "C", "C", "C", "C", "C", "C", "C", "C", "C", "C", "C", "C", "C", "C", "C", "C", "C", "C", "C", "C", "C", "C", "C", "C", "C", "C", "C", "C", "C", "C", "C", "C", "C", "C", "C", "C", "C", "C", "C", "C", "C", "C", "C", "C", "C", "C", "C", "C", "C", "C", "C", "C", "C", "C", "C", "C", "C", "C", "C", "C", "C", "C", "C", "C", "C", "C", "C", "C", "C", "C", "C", "C", "Ga", "Ga", "Ga", "Ga", "Ni", "Ni", "Ni", "Ni", "Ga", "Ga", "Ga", "Ga", "Ni", "Ni", "Ni", "Ni", "Ga", "Ga", "Ga", "Ga", "Ni", "Ni", "Ni", "Ni"], "cartesian_positions_angstrom": [[-3.157, 5.088, -12.868], [-4.39, 2.469, -12.867], [-0.573, 3.783, -12.887], [-1.938, 1.256, -12.886], [-2.438, 3.226, -11.434], [-0.073, 1.814, -11.434], [-1.263, 5.589, -11.352], [1.268, 4.485, -11.351], [-4.032, 2.434, -9.923], [-3.512, 5.121, -9.923], [-1.17, 4.051, -9.44], [-1.338, 0.986, -9.442], [-1.253, 2.516, -8.094], [-3.784, 2.054, -7.952], [1.276, 2.983, -7.954], [1.256, 4.622, -7.904], [-1.243, 5.449, -7.898], [-2.501, 2.481, -7.198], [-0.004, 2.556, -7.198], [-2.519, 5.129, -7.114], [-2.507, 7.46, -7.113], [0.008, 5.034, -7.089], [-2.537, 3.786, -6.304], [0.018, 1.249, -6.306], [-0.06, 3.776, -6.213], [-2.452, 1.258, -6.214], [-2.515, 6.294, -6.135], [-3.778, 3.778, -5.391], [-1.287, 3.776, -5.354], [-1.228, 1.266, -5.352], [-1.235, 6.297, -5.318], [1.241, 3.776, -5.314], [-3.769, 2.524, -4.458], [1.25, 2.512, -4.456], [-1.259, 2.522, -4.456], [1.261, 5.041, -4.448], [-1.261, 5.035, -4.448], [0.0, 5.036, -3.561], [-2.518, 2.518, -3.561], [-2.518, 5.036, -3.561], [0.0, 0.0, -3.561], [0.0, 2.518, -3.561], [0.0, 6.294, -2.67], [-2.518, 3.777, -2.67], [-2.518, 6.294, -2.67], [0.0, 1.259, -2.67], [0.0, 3.777, -2.67], [1.259, 3.777, -1.78], [-1.259, 1.259, -1.78], [-1.259, 3.777, -1.78], [-1.259, 6.294, -1.78], [-3.777, 3.777, -1.78], [1.259, 5.036, -0.89], [-1.259, 2.518, -0.89], [-1.259, 5.036, -0.89], [-3.777, 2.518, -0.89], [1.259, 2.518, -0.89], [-2.518, 5.036, 0.0], [0.0, 0.0, 0.0], [0.0, 2.518, 0.0], [0.0, 5.036, 0.0], [-2.518, 2.518, 0.0], [-2.518, 6.294, 0.89], [0.0, 1.259, 0.89], [0.0, 3.777, 0.89], [-2.518, 1.259, 0.89], [-2.518, 3.777, 0.89], [-1.259, 3.777, 1.78], [-1.259, 6.294, 1.78], [-3.777, 3.777, 1.78], [1.259, 3.777, 1.78], [-1.259, 1.259, 1.78], [-1.259, 5.036, 2.67], [-3.777, 2.518, 2.67], [1.259, 2.518, 2.67], [1.259, 5.036, 2.67], [-1.259, 2.518, 2.67], [0.0, 2.518, 3.561], [0.0, 5.036, 3.561], [-2.518, 2.518, 3.561], [-2.518, 5.036, 3.561], [0.0, 0.0, 3.561], [-2.522, 1.259, 4.444], [-0.003, 1.264, 4.452], [-0.007, 3.775, 4.449], [-2.515, 3.777, 4.449], [-2.526, 6.29, 4.452], [-1.263, 6.29, 5.331], [-1.264, 1.258, 5.334], [1.241, 3.769, 5.345], [-1.261, 3.773, 5.344], [-3.767, 3.775, 5.341], [-3.755, 2.513, 6.202], [1.231, 5.032, 6.202], [-1.288, 5.03, 6.234], [-1.235, 2.518, 6.238], [1.253, 2.512, 6.271], [-0.003, -0.004, 7.02], [-2.458, 2.51, 7.098], [-0.068, 5.033, 7.099], [0.015, 2.51, 7.191], [-2.539, 5.033, 7.187], [-2.521, 1.254, 7.969], [-2.527, 6.38, 8.0], [-0.002, 1.163, 8.002], [-0.02, 3.816, 8.087], [-2.506, 3.726, 8.084], [-1.248, 6.697, 8.784], [-1.28, 0.84, 8.786], [-3.794, 3.302, 8.834], [1.266, 4.235, 8.838], [-1.264, 3.772, 8.987], [-1.18, 5.304, 10.332], [-1.348, 2.236, 10.331], [-4.043, 3.678, 10.809], [1.51, 3.851, 10.81], [-1.276, 6.835, 12.244], [-1.262, 0.694, 12.242], [-2.449, 4.468, 12.324], [-0.083, 3.056, 12.326], [-0.586, 5.026, 13.78], [-1.95, 2.5, 13.78], [1.867, 3.812, 13.76], [-4.403, 3.712, 13.761], [-0.006, 3.097, 15.154], [-2.53, 4.427, 15.156], [1.256, 5.68, 15.26], [-1.276, 6.879, 15.259], [-0.644, 4.972, 16.715], [-3.182, 6.262, 16.715], [-1.893, 2.55, 16.715], [-4.391, 3.779, 16.715], [-0.008, 3.096, 18.274], [-2.53, 4.426, 18.274], [1.256, 5.68, 18.169], [-1.276, 6.879, 18.17]]}}], "notes_on_the_results": {"notes": ["at hole barriers under 0.59 eV the Fermi level is inside r²SCAN's own valence band, whose holes may hold the barrier up", "the search could add or remove atoms at the chemical potentials given, as if from a reservoir, and the interface energy includes what that gained; had the two crystals been their only source, with pure elements left over, the same cells would give 4.65 J/m², or less if those elements reacted in turn"]}, "run_times": ["structure search with the learned potential PET-MAD (136 atoms): 867 s on 16 vCPUs (AMD EPYC).", "r²SCAN relaxation in our DFT code (136 atoms): 145 s on 16 vCPUs (Intel Xeon).", "r²SCAN single point in our DFT code (136 atoms): 535 s on 16 vCPUs (AMD EPYC)."]}